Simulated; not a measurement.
{"material": "amorphous SiO₂/largely crystalline HfO₂ with an oxide layer of 75% P and 25% Li", "family": "dipole layers between amorphous silica and largely crystalline hafnia", "design": {"dopant": "Li", "codopant": "P", "share": 75}, "added_cations_1e14_per_cm2": {"Li": 1.81, "P": 5.44}, "method": "Learned potentials made this structure. NEP89 quenched the two films, and PET-MAD relaxed them, and then, with every mass set to 25 u, melted the middle of the stack at 5000 K, held it at 3200 K for 4.5 ps, cooled it to 1400 K in 9 ps and then to 100 K, and relaxed it. r²SCAN at 500 eV (PAW, Γ point, dipole correction) then relaxed it for up to 12 steps, towards 0.12 eV/Å. Atoms tagged 0 stayed where the potentials put them, and those tagged 2 moved as one body. The undoped stacks' and crystalline oxides' values were calculated beforehand in the DFT code, with the same PAW files. A threshold shift is the vacuum step of a blank, which is the same stack with a layer of HfO₂, less this stack's. In trials with P alone, no chain of bonds joined the silica to the hafnia in 3 of 16 cells. The shift of such a cell is that of two separate faces with the oxide between them, and not of a bonded gate stack.", "check_against_measurements": "This method missed its check: for six elements, differences between mean shifts were 0.32 V off, where 0.25 was allowed and predicting no change gives 0.44. That supports a large change's direction, and not its size. The other quantities are unchecked. No measured shift was compared for Li. No measured shift was compared for P.", "limits": "There is no silicon channel, gate metal or fixed charge, and the layer was put at the interface by hand. The potentials have no explicit long-range electrostatics. PET-MAD's energies favour large dipoles more than r²SCAN's do, so it probably exaggerates differences between layers. The slab's free faces can set its gap. The melt's height is fixed by an assumed volume for each oxide, which the added thickness mostly repeats.", "note": "This is one small glass. Its step scatters from glass to glass by 0.6 to 1.2 V, depending on the layer, so only the mean of many is a prediction. A state's shares are as the DFT code divides it among the atoms, and another division would give other shares.", "zero_of_the_shifts": "The blank only adds HfO₂ to HfO₂, which should shift nothing, yet its vacuum step lies 0.26 ± 0.05 V from that of the stack with no layer, for an unknown cause. So the zero of these shifts is unsure by about that much, and those from the blank were mostly more negative than the measured ones.", "threshold_shift_of_all_cells_V": {"mean": -0.681, "standard_error": 0.123, "cells": 127, "mean_from_the_stack_with_no_layer": -0.417}, "r2SCAN": {"vacuum_step_hafnia_less_silica_eV": -2.173, "slab_gap_eV": 3.38, "highest_filled_state_shares": {"Si": 0.05, "O": 0.93, "Hf": 0.0, "P": 0.0, "Li": 0.02}, "lowest_empty_state_shares": {"Si": 0.0, "O": 0.39, "Hf": 0.61, "P": 0.0, "Li": 0.0}, "threshold_shift_V": 0.479, "largest_force_left_eV_per_angstrom": 0.119, "dopants": {"Li": {"effective_coordination_number": 2.47, "oxygen_bond_angstrom": 1.913, "share_of_its_oxygens_on_Si": 0.75, "share_of_its_oxygens_on_Hf": 0.25}, "P": {"effective_coordination_number": 3.93, "oxygen_bond_angstrom": 1.538, "share_of_its_oxygens_on_Si": 0.26, "share_of_its_oxygens_on_Hf": 0.65}}, "Si_O_Si_bridges": 43, "oxygens_on_one_Si": 10, "O_O_bonds": 0}, "structure_from_the_learned_potentials": {"cell_angstrom": [10.5, 10.5, 30.0], "elements": "Si O O O O O Si O O O O O Si Si O Si O O O Si O O O Si O Si Si Si O O Si Si O Si Si Si O O O Si Si O Si O O Si O O O O O Si O Si O O O O Si O Si O Si O O O O O O O O O O O O O O O Hf Hf O O O O O Hf Hf Hf Hf O O O O O O O Hf O Hf Hf O Hf O Hf Hf O O O O O Hf O O O O O O Hf O O O Hf O O Hf Hf O Hf O O Hf O Hf Hf O Hf O O O O O O Hf Hf P O Li O P O O P O O O O O Li P O O O P O O O O P", "tags": "110111110011111110000100100001110110001000001000001010101010001011100111111222121221212111212211212222212221112112122112121111122212212211122211111111111111111111111111", "positions_angstrom": [[10.288, 3.053, 11.624], [9.862, 2.176, 12.917], [5.498, 1.942, 7.908], [5.923, 5.741, 13.47], [3.066, 6.943, 15.027], [3.719, 7.46, 10.255], [2.5, 6.693, 9.539], [0.568, 7.878, 14.308], [8.62, 5.064, 6.808], [3.021, 6.167, 8.114], [0.816, 2.136, 15.051], [6.468, 4.381, 11.316], [4.984, 8.358, 10.677], [5.455, 4.444, 12.614], [3.863, 4.438, 12.234], [6.795, 7.078, 12.938], [7.27, 1.084, 13.236], [2.45, 4.68, 5.905], [6.457, 4.384, 8.137], [3.416, 8.642, 6.369], [3.221, 0.674, 7.548], [8.107, 5.701, 9.446], [1.993, 8.897, 7.165], [6.089, 3.212, 7.085], [7.52, 8.029, 13.968], [8.752, 9.887, 7.43], [2.376, 6.126, 6.599], [6.188, 8.374, 7.92], [5.011, 3.895, 6.082], [3.499, 1.695, 9.954], [2.332, 4.98, 11.936], [3.99, 0.824, 11.178], [9.232, 0.253, 6.13], [7.912, 5.145, 10.969], [9.679, 2.105, 14.532], [0.744, 7.982, 7.691], [3.233, 3.182, 7.9], [9.786, 8.64, 7.602], [1.165, 7.596, 9.232], [7.53, 5.58, 7.924], [8.826, 3.444, 6.709], [0.48, 1.343, 7.748], [0.002, 1.269, 6.188], [3.533, 9.895, 5.338], [2.159, 5.386, 10.385], [3.462, 3.5, 6.301], [7.404, 2.807, 6.238], [4.726, 8.61, 7.302], [8.807, 0.345, 8.749], [3.287, 2.171, 5.394], [2.944, 8.949, 13.511], [3.953, 1.818, 8.449], [5.637, 3.03, 13.549], [2.821, 0.724, 5.941], [1.2, 3.799, 12.062], [9.991, 2.781, 5.781], [5.37, 1.576, 11.627], [9.069, 2.975, 8.251], [2.021, 7.572, 13.876], [6.768, 6.92, 7.502], [9.789, 1.638, 8.808], [0.836, 6.633, 6.761], [3.342, 10.489, 13.671], [7.237, 9.408, 7.256], [4.373, 9.841, 10.793], [10.346, 2.043, 10.304], [9.152, 4.163, 11.301], [3.229, 7.18, 5.688], [1.272, 0.677, 5.427], [7.928, 6.44, 11.932], [6.54, 4.794, 17.288], [6.116, 8.438, 9.521], [0.938, 5.259, 20.55], [4.706, 5.959, 18.728], [9.035, 1.872, 21.084], [10.043, 5.364, 24.612], [1.986, 5.37, 24.652], [7.554, 3.622, 22.844], [8.524, 3.772, 17.118], [0.838, 0.114, 24.232], [6.624, 2.447, 19.989], [10.08, 3.614, 22.655], [1.987, 8.864, 24.652], [9.273, 5.961, 16.815], [4.787, 5.376, 24.593], [9.897, 0.097, 20.474], [3.418, 8.869, 23.117], [10.275, 3.448, 20.368], [7.54, 7.178, 20.23], [3.553, 8.869, 21.079], [4.789, 1.875, 24.595], [0.837, 8.887, 20.55], [10.08, 7.116, 22.656], [4.829, 7.121, 22.635], [9.72, 2.117, 17.312], [3.87, 1.766, 20.906], [8.671, 5.372, 23.14], [9.026, 4.008, 19.018], [8.67, 1.872, 23.139], [0.838, 7.117, 24.234], [7.556, 7.124, 22.844], [6.079, 0.124, 24.227], [4.788, 8.873, 24.591], [1.803, 8.903, 18.682], [0.839, 3.616, 24.234], [2.3, 0.116, 22.834], [4.828, 3.619, 22.639], [8.92, 3.383, 15.152], [8.851, 5.793, 21.068], [0.661, 7.518, 17.606], [6.08, 3.623, 24.227], [6.18, 5.662, 20.706], [5.932, 8.504, 20.368], [7.228, 5.374, 24.656], [0.922, 1.593, 20.36], [2.302, 3.619, 22.837], [10.043, 8.872, 24.611], [9.453, 0.234, 17.048], [3.888, 3.518, 19.093], [1.99, 1.865, 24.651], [9.105, 0.664, 15.067], [6.08, 7.124, 24.224], [3.621, 5.228, 21.003], [7.095, 2.208, 17.521], [2.528, 5.11, 19.085], [4.433, 7.112, 20.543], [5.749, 0.483, 18.827], [3.419, 1.868, 23.12], [7.23, 1.875, 24.662], [7.552, 0.125, 22.845], [5.236, 3.842, 20.581], [7.228, 8.875, 24.657], [3.418, 5.371, 23.119], [4.688, 10.392, 20.469], [2.299, 7.119, 22.832], [8.67, 8.874, 23.138], [8.737, 8.764, 21.016], [2.826, 0.701, 15.01], [1.296, 3.557, 18.873], [4.827, 0.122, 22.638], [10.048, 1.866, 24.608], [10.078, 0.112, 22.652], [0.08, 7.022, 20.692], [2.518, 1.933, 19.154], [3.419, 6.904, 16.497], [2.346, 1.834, 17.096], [7.879, 9.941, 13.98], [9.275, 7.216, 19.02], [5.888, 1.543, 13.103], [3.111, 10.443, 19.096], [0.899, 10.43, 16.307], [1.667, 1.18, 15.913], [4.949, 0.462, 13.802], [6.819, 7.091, 18.242], [0.136, 10.153, 18.623], [2.494, 7.137, 19.587], [8.211, 0.525, 18.987], [9.29, 7.586, 14.594], [9.645, 7.285, 17.463], [5.016, 6.622, 16.43], [2.714, 5.705, 17.122], [2.133, 6.359, 12.77], [5.851, 6.072, 17.67], [2.881, 0.816, 12.346], [5.669, 7.885, 12.034], [9.011, 8.53, 16.83], [3.238, 8.226, 17.216], [6.944, 1.449, 18.827]]}, "structure_after_r2SCAN": {"cell_angstrom": [10.5, 10.5, 30.0], "elements": "Si O O O O O Si O O O O O Si Si O Si O O O Si O O O Si O Si Si Si O O Si Si O Si Si Si O O O Si Si O Si O O Si O O O O O Si O Si O O O O Si O Si O Si O O O O O O O O O O O O O O O Hf Hf O O O O O Hf Hf Hf Hf O O O O O O O Hf O Hf Hf O Hf O Hf Hf O O O O O Hf O O O O O O Hf O O O Hf O O Hf Hf O Hf O O Hf O Hf Hf O Hf O O O O O O Hf Hf P O Li O P O O P O O O O O Li P O O O P O O O O P", "tags": "110111110011111110000100100001110110001000001000001010101010001011100111111222121221212111212211212222212221112112122112121111122212212211122211111111111111111111111111", "positions_angstrom": [[10.253, 2.98, 11.659], [9.845, 2.089, 12.96], [5.498, 1.942, 7.908], [5.848, 5.686, 13.404], [2.999, 6.774, 15.068], [3.738, 7.316, 10.293], [2.477, 6.649, 9.544], [0.591, 7.839, 14.296], [8.62, 5.064, 6.808], [3.021, 6.167, 8.114], [0.743, 1.911, 15.133], [6.443, 4.314, 11.269], [4.955, 8.299, 10.663], [5.411, 4.379, 12.545], [3.83, 4.349, 12.144], [6.754, 7.019, 12.921], [7.233, 1.032, 13.312], [2.45, 4.68, 5.905], [6.457, 4.384, 8.137], [3.416, 8.642, 6.369], [3.221, 0.674, 7.548], [8.116, 5.666, 9.448], [1.993, 8.897, 7.165], [6.089, 3.212, 7.085], [7.485, 7.933, 13.982], [8.752, 9.887, 7.43], [2.376, 6.126, 6.599], [6.188, 8.374, 7.92], [5.011, 3.895, 6.082], [3.523, 1.676, 9.968], [2.294, 4.9, 11.905], [3.949, 0.729, 11.166], [9.232, 0.253, 6.13], [7.894, 5.084, 10.958], [9.623, 1.914, 14.567], [0.744, 7.982, 7.691], [3.233, 3.182, 7.9], [9.786, 8.64, 7.602], [1.17, 7.591, 9.234], [7.53, 5.58, 7.924], [8.826, 3.444, 6.709], [0.48, 1.343, 7.748], [0.002, 1.269, 6.188], [3.533, 9.895, 5.338], [2.072, 5.343, 10.37], [3.462, 3.5, 6.301], [7.404, 2.807, 6.238], [4.726, 8.61, 7.302], [8.807, 0.345, 8.749], [3.287, 2.171, 5.394], [3.016, 8.803, 13.511], [3.953, 1.818, 8.449], [5.579, 2.968, 13.486], [2.821, 0.724, 5.941], [1.173, 3.718, 12.073], [9.991, 2.781, 5.781], [5.373, 1.386, 11.642], [9.069, 2.975, 8.251], [2.034, 7.467, 13.876], [6.768, 6.92, 7.502], [9.789, 1.638, 8.808], [0.836, 6.633, 6.761], [3.331, 10.365, 13.693], [7.237, 9.408, 7.256], [4.24, 9.744, 10.713], [10.321, 2.001, 10.322], [9.113, 4.092, 11.344], [3.229, 7.18, 5.688], [1.272, 0.677, 5.427], [7.889, 6.374, 11.927], [6.387, 4.535, 17.382], [6.098, 8.424, 9.521], [0.777, 5.042, 20.596], [4.549, 5.688, 18.82], [8.886, 1.628, 21.178], [9.89, 5.119, 24.711], [1.833, 5.125, 24.75], [7.401, 3.376, 22.942], [8.386, 3.516, 17.19], [0.685, -0.131, 24.331], [6.456, 2.207, 20.049], [9.927, 3.368, 22.754], [1.834, 8.618, 24.75], [9.124, 5.664, 16.949], [4.634, 5.131, 24.692], [9.741, -0.146, 20.544], [3.265, 8.623, 23.216], [10.125, 3.211, 20.445], [7.366, 6.921, 20.324], [3.402, 8.633, 21.188], [4.636, 1.63, 24.694], [0.68, 8.643, 20.616], [9.927, 6.87, 22.754], [4.676, 6.875, 22.734], [9.581, 1.853, 17.406], [3.717, 1.533, 20.998], [8.518, 5.126, 23.238], [8.868, 3.732, 19.1], [8.517, 1.626, 23.238], [0.685, 6.871, 24.333], [7.403, 6.878, 22.943], [5.926, -0.121, 24.326], [4.635, 8.628, 24.69], [1.652, 8.66, 18.74], [0.686, 3.37, 24.333], [2.147, -0.129, 22.932], [4.675, 3.374, 22.738], [8.849, 3.156, 15.243], [8.698, 5.544, 21.163], [0.513, 7.202, 17.751], [5.927, 3.377, 24.325], [6.015, 5.41, 20.806], [5.769, 8.252, 20.459], [7.075, 5.128, 24.755], [0.757, 1.347, 20.417], [2.149, 3.374, 22.936], [9.89, 8.627, 24.71], [9.347, -0.008, 17.085], [3.718, 3.278, 19.173], [1.836, 1.62, 24.75], [9.072, 0.452, 15.087], [5.927, 6.878, 24.322], [3.457, 4.98, 21.089], [6.951, 1.932, 17.586], [2.375, 4.889, 19.13], [4.267, 6.867, 20.641], [5.612, 0.218, 18.92], [3.266, 1.623, 23.218], [7.077, 1.63, 24.76], [7.399, -0.12, 22.944], [5.057, 3.589, 20.668], [7.074, 8.63, 24.756], [3.265, 5.126, 23.218], [4.523, 10.149, 20.554], [2.146, 6.873, 22.931], [8.517, 8.629, 23.237], [8.59, 8.508, 21.12], [2.73, 0.458, 15.056], [1.146, 3.32, 18.946], [4.674, -0.124, 22.737], [9.894, 1.62, 24.707], [9.925, -0.133, 22.751], [-0.096, 6.794, 20.778], [2.367, 1.7, 19.22], [3.296, 6.689, 16.548], [2.268, 1.594, 17.16], [7.822, 9.838, 13.956], [9.086, 6.986, 19.107], [5.847, 1.464, 13.126], [2.953, 10.198, 19.192], [0.815, 10.202, 16.403], [1.59, 0.941, 15.974], [4.904, 0.429, 13.882], [6.656, 6.836, 18.337], [-0.022, 9.888, 18.686], [2.383, 6.915, 19.661], [8.066, 0.279, 19.08], [9.301, 7.567, 14.555], [9.493, 7.005, 17.559], [4.889, 6.392, 16.526], [2.584, 5.484, 17.154], [2.134, 6.258, 12.776], [5.696, 5.809, 17.769], [2.874, 0.71, 12.374], [5.672, 7.897, 12.03], [8.915, 8.244, 16.871], [3.088, 8.001, 17.278], [6.799, 1.194, 18.904]]}, "run_times": ["melt and quench of 2 cells with the learned potential PET-MAD, 64 runs (168 atoms): 2,181 to 4,657 s each on 4 vCPUs (AMD EPYC, Intel Xeon).", "r²SCAN relaxation, 128 runs (168 atoms): 106 to 568 s each on 16 vCPUs (AMD EPYC, Intel Xeon).", "HSE06 single point, 4 runs (168 atoms): 390 to 736 s each on 16 vCPUs (AMD EPYC, Intel Xeon)."]}